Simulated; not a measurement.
{"material": "amorphous SiO₂/largely crystalline HfO₂ with an oxide layer of 50% Nb and 50% Sc, at 10.9×10¹⁴ cations/cm²", "family": "thinner and thicker dipole layers between amorphous silica and largely crystalline hafnia", "design": {"dopant": "Nb", "codopant": "Sc", "share": 50, "cations": 12}, "added_cations_1e14_per_cm2": {"Nb": 5.44, "Sc": 5.44}, "method": "Learned potentials made this structure. NEP89 quenched the two films, and PET-MAD relaxed them, and then, with every mass set to 25 u, melted the middle of the stack at 5000 K, held it at 3200 K for 4.5 ps, cooled it to 1400 K in 9 ps and then to 100 K, and relaxed it. r²SCAN at 500 eV (PAW, Γ point, dipole correction) then relaxed it for up to 12 steps, towards 0.12 eV/Å. Atoms tagged 0 stayed where the potentials put them, and those tagged 2 moved as one body. The undoped stacks' and crystalline oxides' values were calculated beforehand in the DFT code, with the same PAW files. A threshold shift is the vacuum step of a blank, which is the same stack with a layer of HfO₂, less this stack's. The blank's layer has as many cations as this one. What HSE06 adds to the blank is taken from a blank with eight. No cell was tested for whether bonds still join the silica to the hafnia.", "check_against_measurements": "At this dose the method failed its check. With La, Al and Y, mean shifts from the blank were 0.37 V off, where predicting no shift gives 0.29, though the three came out in the measured order. From the stack with no layer, which wasn't the check's zero, they were 0.20 V off. The measured values were interpolated or scaled from other doses, and the other elements and quantities are unchecked at this one. No measured shift was compared for Nb. Measured with Sc alone, in other stacks: −0.05 V for a whole film of its oxide, with fixed charge taken out (Adachi et al., ECS Transactions 11(4), 157, 2007).", "limits": "There is no silicon channel, gate metal or fixed charge, and the layer was put at the interface by hand. The potentials have no explicit long-range electrostatics. PET-MAD's energies favour large dipoles more than r²SCAN's do, so it probably exaggerates differences between layers. The slab's free faces can set its gap. The melt's height is fixed by an assumed volume for each oxide, which the added thickness mostly repeats.", "note": "This is one small glass. Its step scatters from glass to glass by 0.6 to 1.2 V, depending on the layer, so only the mean of many is a prediction. A state's shares are as the DFT code divides it among the atoms, and another division would give other shares.", "zero_of_the_shifts": "The blank only adds HfO₂ to HfO₂, which should shift nothing, yet its vacuum step lies 0.41 ± 0.05 V from that of the stack with no layer, for an unknown cause. So the zero of these shifts is unsure by about that much, and those from the blank were mostly more negative than the measured ones. This layer's mean shift is negative from the blank and positive from the stack with no layer, so the calculation doesn't show which way it moves a threshold.", "threshold_shift_of_all_cells_V": {"mean": -0.199, "standard_error": 0.065, "cells": 128, "mean_from_the_stack_with_no_layer": 0.211}, "r2SCAN": {"vacuum_step_hafnia_less_silica_eV": -1.619, "slab_gap_eV": 3.227, "highest_filled_state_shares": {"O": 0.94, "Si": 0.04, "Hf": 0.0, "Nb": 0.0, "Sc": 0.02}, "lowest_empty_state_shares": {"O": 0.31, "Si": 0.0, "Hf": 0.06, "Nb": 0.63, "Sc": 0.0}, "threshold_shift_V": 0.273, "largest_force_left_eV_per_angstrom": 0.097, "dopants": {"Nb": {"effective_coordination_number": 4.82, "oxygen_bond_angstrom": 1.93, "share_of_its_oxygens_on_Si": 0.22, "share_of_its_oxygens_on_Hf": 0.41}, "Sc": {"effective_coordination_number": 4.99, "oxygen_bond_angstrom": 2.077, "share_of_its_oxygens_on_Si": 0.35, "share_of_its_oxygens_on_Hf": 0.31}}, "Si_O_Si_bridges": 41, "oxygens_on_one_Si": 14, "O_O_bonds": 0}, "HSE06_on_that_structure": {"vacuum_step_hafnia_less_silica_eV": -1.741, "slab_gap_eV": 4.359}, "structure_from_the_learned_potentials": {"cell_angstrom": [10.5, 10.5, 31.0], "elements": "O Si Si Si O O O Si O O O O O O O Si O O Si Si O O Si O O Si O O Si O Si O Si O Si O O O Si O O O O O Si Si O O O Si O O O O Si O O Si O O O O O Si O Si O Si Si Si O O O O Hf O O O Hf Hf O Hf O Hf Hf O O Hf O O O O Hf O O O O Hf Hf O O O Hf O O Hf O O O O Hf O Hf Hf O O Hf Hf Hf O O O O O O O O O Hf O O Hf Hf Hf Hf O O O O Hf O O O O Nb O Nb O O O Nb O O O Nb O Sc Sc O O O O O Nb Sc Sc O O O Sc O O O O O O Sc Nb O O", "tags": "000101011001010100111011011100010111100000010000100101010111101011000101121212111112222212121112122222221121222112121211212212111121221211222111111111111111111111111111111111111111", "positions_angstrom": [[7.743, 0.365, 5.779], [9.655, 6.299, 8.398], [7.18, 1.645, 6.654], [9.652, 6.255, 11.411], [1.966, 5.513, 5.981], [2.379, 3.392, 9.859], [10.245, 7.582, 7.613], [2.755, 9.781, 10.504], [2.468, 0.866, 10.835], [6.762, 8.245, 5.584], [7.498, 1.3, 8.232], [0.156, 2.334, 10.877], [8.402, 5.485, 7.747], [8.722, 1.822, 16.676], [0.429, 5.288, 8.319], [1.872, 7.564, 12.448], [3.124, 0.401, 7.005], [3.268, 7.054, 7.743], [5.692, 7.935, 15.429], [4.129, 3.927, 13.689], [5.993, 6.035, 12.059], [9.973, 4.476, 6.028], [4.449, 5.918, 11.546], [3.345, 6.928, 12.116], [5.882, 6.712, 7.572], [1.557, 0.102, 16.219], [5.758, 0.427, 12.684], [6.974, 10.133, 10.369], [1.796, 0.036, 7.875], [5.55, 1.588, 6.455], [4.544, 6.226, 8.33], [1.662, 7.694, 14.016], [3.195, 3.532, 8.422], [9.295, 6.742, 9.9], [9.55, 3.094, 11.769], [4.774, 2.451, 13.631], [10.107, 2.891, 13.309], [1.057, 1.199, 8.77], [6.973, 10.341, 8.781], [4.412, 6.795, 5.445], [4.245, 4.676, 7.948], [9.366, 8.758, 5.593], [4.045, 2.17, 8.53], [2.679, 3.876, 14.455], [7.913, 9.271, 6.174], [8.308, 4.665, 6.35], [7.144, 5.593, 5.546], [2.264, 9.379, 8.921], [3.38, 5.554, 16.53], [2.872, 6.86, 6.166], [5.365, 10.351, 8.423], [4.571, 6.198, 9.944], [7.734, 9.245, 7.822], [4.353, 9.545, 10.841], [6.051, 6.814, 5.96], [9.551, 4.655, 11.414], [7.751, 3.126, 6.324], [6.956, 7.123, 12.739], [1.886, 8.95, 11.578], [2.992, 0.306, 15.564], [3.064, 7.565, 18.074], [1.903, 3.441, 7.41], [0.904, 5.795, 16.267], [0.908, 4.65, 6.887], [0.441, 0.649, 15.097], [5.821, 9.824, 11.505], [0.64, 10.018, 6.904], [0.274, 8.526, 6.413], [4.538, 0.976, 7.573], [1.531, 1.998, 10.111], [1.712, 7.989, 5.775], [8.51, 6.859, 12.413], [3.153, 2.3, 19.845], [2.232, 5.821, 23.734], [9.712, 2.248, 21.511], [10.206, 2.326, 23.527], [0.575, 2.307, 20.013], [2.233, 9.322, 23.736], [4.706, 2.396, 21.331], [4.68, 5.745, 21.409], [8.45, 9.472, 16.799], [10.206, 2.336, 18.083], [0.83, 9.242, 19.78], [3.699, 9.32, 25.134], [6.363, 0.577, 24.032], [7.479, 2.328, 23.735], [4.951, 5.826, 23.55], [6.363, 7.575, 24.032], [1.231, 0.881, 17.641], [4.994, 0.574, 25.507], [8.471, 6.037, 19.953], [7.809, 4.077, 25.551], [10.049, 9.236, 21.438], [6.145, 4.16, 21.825], [1.221, 4.005, 18.17], [7.476, 9.327, 23.737], [1.14, 9.072, 16.58], [3.699, 2.32, 25.134], [8.956, 2.325, 25.115], [10.248, 7.576, 25.481], [7.808, 0.578, 25.55], [10.204, 5.824, 23.527], [3.698, 5.82, 25.132], [4.951, 9.326, 23.551], [0.85, 7.599, 21.866], [2.104, 0.592, 20.236], [2.551, 7.57, 25.55], [0.853, 0.482, 21.849], [2.551, 4.07, 25.55], [4.994, 7.572, 25.507], [1.119, 0.57, 24.015], [8.629, 8.941, 19.817], [2.255, 7.598, 19.89], [1.119, 4.07, 24.012], [5.759, 1.521, 15.86], [2.55, 0.57, 25.555], [7.424, 4.162, 20.058], [8.956, 5.824, 25.114], [2.009, 4.07, 20.161], [8.066, 2.273, 20.256], [10.249, 4.072, 25.483], [8.847, 4.146, 21.578], [10.246, 0.575, 25.482], [4.994, 4.074, 25.508], [6.115, 7.508, 21.942], [4.952, 2.327, 23.551], [5.688, 3.003, 19.599], [9.081, 4.027, 18.522], [4.691, 9.432, 21.385], [3.639, 7.545, 21.404], [2.234, 2.319, 23.736], [10.022, 5.859, 21.437], [1.118, 7.571, 24.012], [8.955, 9.325, 25.115], [7.558, 0.306, 19.94], [7.478, 5.826, 23.735], [9.976, 7.288, 18.068], [0.845, 4.132, 21.856], [7.809, 7.575, 25.549], [6.363, 4.076, 24.033], [10.204, 9.325, 23.527], [3.421, 5.573, 19.701], [3.548, 0.661, 21.713], [8.745, 7.577, 21.867], [7.383, 0.369, 16.353], [6.111, 4.276, 17.182], [2.245, 4.102, 16.331], [0.864, 5.911, 19.911], [0.237, 3.164, 16.106], [7.592, 3.674, 14.635], [6.806, 5.027, 15.61], [8.818, 0.369, 21.651], [4.022, 4.463, 12.143], [5.978, 6.977, 16.72], [9.728, 2.038, 14.909], [6.126, 9.525, 15.413], [10.068, 9.32, 18.042], [6.848, 2.147, 13.252], [5.176, 4.86, 14.552], [4.14, 7.997, 15.099], [8.051, 2.519, 11.775], [6.07, 0.648, 21.593], [3.543, 4.059, 21.683], [10.013, 5.58, 17.526], [4.556, 6.247, 18.016], [4.641, 0.52, 14.576], [6.62, 0.778, 18.118], [6.739, 7.064, 14.389], [0.639, 6.694, 11.818], [5.291, 2.459, 17.651], [6.178, 9.096, 19.974], [8.538, 5.599, 16.358], [9.365, 0.602, 18.866], [6.407, 8.534, 12.267], [8.107, 0.987, 14.449], [3.318, 9.52, 19.882], [2.323, 7.467, 15.85], [7.365, 7.542, 20.477], [3.436, 2.92, 17.055], [6.003, 6.074, 19.792]]}, "structure_after_r2SCAN": {"cell_angstrom": [10.5, 10.5, 31.0], "elements": "O Si Si Si O O O Si O O O O O O O Si O O Si Si O O Si O O Si O O Si O Si O Si O Si O O O Si O O O O O Si Si O O O Si O O O O Si O O Si O O O O O Si O Si O Si Si Si O O O O Hf O O O Hf Hf O Hf O Hf Hf O O Hf O O O O Hf O O O O Hf Hf O O O Hf O O Hf O O O O Hf O Hf Hf O O Hf Hf Hf O O O O O O O O O Hf O O Hf Hf Hf Hf O O O O Hf O O O O Nb O Nb O O O Nb O O O Nb O Sc Sc O O O O O Nb Sc Sc O O O Sc O O O O O O Sc Nb O O", "tags": "000101011001010100111011011100010111100000010000100101010111101011000101121212111112222212121112122222221121222112121211212212111121221211222111111111111111111111111111111111111111", "positions_angstrom": [[7.743, 0.365, 5.779], [9.655, 6.299, 8.398], [7.18, 1.645, 6.654], [9.708, 6.237, 11.376], [1.966, 5.513, 5.981], [2.385, 3.387, 9.859], [10.245, 7.582, 7.613], [2.776, 9.77, 10.487], [2.475, 0.848, 10.83], [6.762, 8.245, 5.584], [7.498, 1.3, 8.232], [0.172, 2.297, 10.867], [8.402, 5.485, 7.747], [8.89, 1.853, 16.558], [0.429, 5.288, 8.319], [1.926, 7.524, 12.421], [3.124, 0.401, 7.005], [3.268, 7.054, 7.743], [5.808, 7.962, 15.332], [4.188, 3.87, 13.584], [6.055, 5.957, 11.99], [9.973, 4.476, 6.028], [4.493, 5.881, 11.514], [3.404, 6.873, 12.143], [5.882, 6.712, 7.572], [1.737, 0.142, 16.179], [5.869, 0.361, 12.673], [7.012, 10.128, 10.36], [1.796, 0.036, 7.875], [5.55, 1.588, 6.455], [4.544, 6.226, 8.33], [1.719, 7.715, 13.979], [3.195, 3.532, 8.422], [9.323, 6.771, 9.893], [9.588, 3.103, 11.733], [4.819, 2.394, 13.533], [10.204, 2.975, 13.258], [1.057, 1.199, 8.77], [6.973, 10.341, 8.781], [4.412, 6.795, 5.445], [4.245, 4.676, 7.948], [9.366, 8.758, 5.593], [4.045, 2.17, 8.53], [2.734, 3.859, 14.333], [7.913, 9.271, 6.174], [8.308, 4.665, 6.35], [7.144, 5.593, 5.546], [2.264, 9.379, 8.921], [3.531, 5.584, 16.39], [2.872, 6.86, 6.166], [5.365, 10.351, 8.423], [4.582, 6.235, 9.933], [7.734, 9.245, 7.822], [4.377, 9.557, 10.824], [6.051, 6.814, 5.96], [9.572, 4.644, 11.315], [7.751, 3.126, 6.324], [7.003, 7.072, 12.641], [1.932, 8.894, 11.537], [3.188, 0.31, 15.572], [3.249, 7.589, 17.94], [1.903, 3.441, 7.41], [1.059, 5.821, 16.118], [0.908, 4.65, 6.887], [0.651, 0.688, 15.035], [5.854, 9.792, 11.471], [0.64, 10.018, 6.904], [0.274, 8.526, 6.413], [4.538, 0.976, 7.573], [1.549, 1.986, 10.104], [1.712, 7.989, 5.775], [8.566, 6.831, 12.381], [3.351, 2.36, 19.68], [2.472, 5.88, 23.574], [9.904, 2.278, 21.373], [10.445, 2.385, 23.367], [0.757, 2.376, 19.884], [2.473, 9.381, 23.577], [4.908, 2.449, 21.171], [4.901, 5.792, 21.263], [8.613, 9.479, 16.688], [10.374, 2.384, 17.97], [1.022, 9.27, 19.625], [3.939, 9.38, 24.974], [6.603, 0.637, 23.872], [7.718, 2.388, 23.575], [5.19, 5.886, 23.39], [6.603, 7.635, 23.872], [1.44, 0.941, 17.591], [5.234, 0.634, 25.347], [8.674, 6.076, 19.822], [8.049, 4.137, 25.391], [10.26, 9.291, 21.285], [6.365, 4.215, 21.672], [1.409, 4.044, 18.042], [7.716, 9.386, 23.577], [1.307, 9.116, 16.523], [3.938, 2.379, 24.974], [9.195, 2.385, 24.955], [10.488, 7.635, 25.322], [8.047, 0.638, 25.39], [10.444, 5.884, 23.367], [3.938, 5.88, 24.972], [5.19, 9.385, 23.391], [1.078, 7.658, 21.715], [2.296, 0.65, 20.043], [2.79, 7.629, 25.39], [1.066, 0.533, 21.682], [2.791, 4.13, 25.39], [5.234, 7.631, 25.347], [1.359, 0.63, 23.855], [8.828, 8.982, 19.668], [2.463, 7.647, 19.757], [1.359, 4.13, 23.852], [5.967, 1.545, 15.687], [2.79, 0.63, 25.395], [7.633, 4.2, 19.911], [9.195, 5.884, 24.954], [2.213, 4.123, 20.017], [8.278, 2.316, 20.099], [10.489, 4.132, 25.323], [9.068, 4.186, 21.424], [10.486, 0.635, 25.323], [5.234, 4.134, 25.348], [6.351, 7.536, 21.792], [5.191, 2.387, 23.391], [5.888, 3.054, 19.443], [9.237, 4.077, 18.358], [4.884, 9.501, 21.221], [3.873, 7.606, 21.251], [2.473, 2.379, 23.576], [10.234, 5.903, 21.285], [1.358, 7.631, 23.852], [9.194, 9.384, 24.955], [7.75, 0.351, 19.782], [7.718, 5.885, 23.575], [10.099, 7.297, 17.899], [1.074, 4.204, 21.714], [8.049, 7.634, 25.389], [6.603, 4.136, 23.873], [10.444, 9.385, 23.367], [3.616, 5.628, 19.584], [3.75, 0.723, 21.537], [8.967, 7.631, 21.714], [7.563, 0.372, 16.216], [6.231, 4.33, 17.048], [2.396, 4.126, 16.219], [1.066, 5.97, 19.771], [0.38, 3.206, 16.015], [7.678, 3.67, 14.533], [6.892, 5.048, 15.448], [9.016, 0.407, 21.504], [4.07, 4.406, 12.043], [6.104, 7.027, 16.624], [9.898, 2.041, 14.818], [6.294, 9.531, 15.316], [10.23, 9.328, 17.918], [6.924, 2.121, 13.243], [5.244, 4.805, 14.434], [4.266, 8.063, 14.973], [8.103, 2.502, 11.766], [6.28, 0.707, 21.433], [3.76, 4.106, 21.54], [10.118, 5.612, 17.306], [4.723, 6.231, 17.886], [4.772, 0.474, 14.503], [6.798, 0.813, 17.978], [6.794, 7.031, 14.29], [0.697, 6.634, 11.808], [5.47, 2.487, 17.496], [6.372, 9.138, 19.832], [8.652, 5.64, 16.148], [9.557, 0.632, 18.725], [6.411, 8.456, 12.162], [8.305, 0.97, 14.35], [3.514, 9.576, 19.719], [2.466, 7.492, 15.772], [7.576, 7.584, 20.328], [3.628, 2.95, 16.893], [6.204, 6.124, 19.635]]}, "run_times": ["melt and quench of 2 cells with the learned potential PET-MAD, 64 runs (180 atoms): 2,268 to 5,567 s each on 4 vCPUs (AMD EPYC, Intel Xeon).", "r²SCAN relaxation, 128 runs (180 atoms): 93 to 1,139 s each on 16 vCPUs (AMD EPYC, Intel Xeon).", "HSE06 single point, 4 runs (180 atoms): 490 to 1,133 s each on 16 vCPUs (AMD EPYC, Intel Xeon)."]}